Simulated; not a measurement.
{"series": "Permittivity and gap: rutile TiO₂ with 2 M for Ti and 1 O vacancy in 8 formula units, in the lowest arrangement found, as a (101) film clamped to the lattice of MoO₂", "what_changes": "M", "about": "These values are gathered from the members' own records, and the series may have further members that aren't given here. A pair of members is compared in the methods that have both. The methods disagree on it if two put it in opposite orders, each by more than any stated margin, and it's otherwise too close to tell if one is within that margin. Signs are counted likewise. A percentage is null where the mean size is within the margin. Agreement between methods doesn't show that they're right.", "quantities": [{"quantity": "1000 over the static permittivity normal to the film", "methods_and_checks": ["DFT in VASP at 0 K, in small ordered cells, from structures that the learned potential PET-MAD proposed. Each functional has its own relaxations. A ferroelectric cell's permittivity is that of one frozen domain. So a dopant or strain that makes it more polar can lower it here, and yet raise it at room temperature, by bringing the Curie point nearer. No such permittivity has a check against measurements. Of the checks against measurements that bear on such cells, r²SCAN+rVV10 passed 1 and missed 4, as the members' records say. It missed the check of changes with doping and alloying. A doped cell is one arrangement in one shape of cell, either of which can decide the sign of a change. Undoped rutile TiO₂ is much too soft here. Its permittivity in r²SCAN+rVV10 is about 270 along a and 440 along c, against a measured 90 and 167 at room temperature, and 115 and 251 at 4 K (Samara and Peercy). So it probably turns polar too readily with strain or dopants. In PBEsol even the stress-free crystal distorts, by its vibration at (½, ½, ¼), which the real one doesn't."], "members": [{"member": "Al", "note": "As the cell repeats, its added Al atoms form endless sheets of sites under 4.7 Å apart. By formal charges, its ions' shifts give a polarisation in µC/cm² of 20.8 in r²SCAN+rVV10, 21.5 in PBEsol and 19.5 in the LDA. Since the film keeps the shear of its dopants' order, lengths in its plane differ by up to 1.3% in r²SCAN+rVV10 from those of an unsheared film on that electrode, whose permittivity could differ by tens of percent. Its own record lists a doubt.", "r²SCAN+rVV10": 15.0, "PBEsol": 13.0, "LDA": 15.0}, {"member": "Ga", "note": "As the cell repeats, its added Ga atoms form endless rows of sites under 4.7 Å apart. By formal charges, its ions' shifts give a polarisation in µC/cm² of 13.7 in r²SCAN+rVV10, 14 in PBEsol and 13.8 in the LDA. Since the film keeps the shear of its dopants' order, lengths in its plane differ by up to 1.4% in r²SCAN+rVV10 from those of an unsheared film on that electrode, whose permittivity could differ by tens of percent. Its own record lists a doubt.", "r²SCAN+rVV10": 20.6, "PBEsol": 20.2, "LDA": 19.4}, {"member": "La", "note": "By formal charges, its ions' shifts give a polarisation in µC/cm² of 10.9 in r²SCAN+rVV10, 10 in PBEsol and 10.6 in the LDA. Since the film keeps the shear of its dopants' order, lengths in its plane differ by up to 8.3% in r²SCAN+rVV10 from those of an unsheared film on that electrode, whose permittivity could differ by tens of percent. Its own record lists a doubt.", "r²SCAN+rVV10": 32.7, "PBEsol": 31.0, "LDA": 36.6}, {"member": "Sc", "note": "As the cell repeats, its added Sc atoms form endless sheets of sites under 4.7 Å apart. By formal charges, its ions' shifts give a polarisation in µC/cm² of 8.3 in r²SCAN+rVV10, 8.2 in PBEsol and 7.4 in the LDA. Since the film keeps the shear of its dopants' order, lengths in its plane differ by up to 2.7% in r²SCAN+rVV10 from those of an unsheared film on that electrode, whose permittivity could differ by tens of percent. Its own record lists a doubt.", "r²SCAN+rVV10": 26.7, "PBEsol": 25.3, "LDA": 27.4}, {"member": "Y", "note": "As the cell repeats, its added Y atoms form endless sheets of sites under 4.7 Å apart. By formal charges, its ions' shifts give a polarisation in µC/cm² of 10.4 in r²SCAN+rVV10, 10.1 in PBEsol and 9.5 in the LDA. Since the film keeps the shear of its dopants' order, lengths in its plane differ by up to 4.7% in r²SCAN+rVV10 from those of an unsheared film on that electrode, whose permittivity could differ by tens of percent. Its own record lists a doubt.", "r²SCAN+rVV10": 25.1, "PBEsol": 24.3, "LDA": 27.8}], "agreement": {"margin": 0.5, "all methods": {"on_each_member's_sign": {"agree": 5, "disagree": 0}, "on_each_pair's_order": {"agree": 9, "disagree": 0, "too_close_to_tell": 1}}, "PBEsol against r²SCAN+rVV10": {"on_each_member's_sign": {"agree": 5, "disagree": 0}, "on_each_pair's_order": {"agree": 10, "disagree": 0}, "mean_difference": -1.26, "mean_absolute_difference_as_percent_of_the_mean_size": 5.2, "mean_absolute_difference_in_changes_between_members_as_percent_of_their_mean_size": 9.9}, "LDA against r²SCAN+rVV10": {"on_each_member's_sign": {"agree": 5, "disagree": 0}, "on_each_pair's_order": {"agree": 9, "disagree": 0, "too_close_to_tell": 1}, "mean_difference": 1.22, "mean_absolute_difference_as_percent_of_the_mean_size": 7.1, "mean_absolute_difference_in_changes_between_members_as_percent_of_their_mean_size": 31.1}}}, {"quantity": "1000 over the mean static permittivity", "methods_and_checks": ["DFT in VASP at 0 K, in small ordered cells, from structures that the learned potential PET-MAD proposed. Each functional has its own relaxations. A ferroelectric cell's permittivity is that of one frozen domain. So a dopant or strain that makes it more polar can lower it here, and yet raise it at room temperature, by bringing the Curie point nearer. No such permittivity has a check against measurements. Of the checks against measurements that bear on such cells, r²SCAN+rVV10 passed 1 and missed 4, as the members' records say. It missed the check of changes with doping and alloying. A doped cell is one arrangement in one shape of cell, either of which can decide the sign of a change. Undoped rutile TiO₂ is much too soft here. Its permittivity in r²SCAN+rVV10 is about 270 along a and 440 along c, against a measured 90 and 167 at room temperature, and 115 and 251 at 4 K (Samara and Peercy). So it probably turns polar too readily with strain or dopants. In PBEsol even the stress-free crystal distorts, by its vibration at (½, ½, ¼), which the real one doesn't."], "members": [{"member": "Al", "note": "As the cell repeats, its added Al atoms form endless sheets of sites under 4.7 Å apart. By formal charges, its ions' shifts give a polarisation in µC/cm² of 20.8 in r²SCAN+rVV10, 21.5 in PBEsol and 19.5 in the LDA. Since the film keeps the shear of its dopants' order, lengths in its plane differ by up to 1.3% in r²SCAN+rVV10 from those of an unsheared film on that electrode, whose permittivity could differ by tens of percent. Its own record lists a doubt.", "r²SCAN+rVV10": 16.6, "PBEsol": 15.3, "LDA": 17.6}, {"member": "Ga", "note": "As the cell repeats, its added Ga atoms form endless rows of sites under 4.7 Å apart. By formal charges, its ions' shifts give a polarisation in µC/cm² of 13.7 in r²SCAN+rVV10, 14 in PBEsol and 13.8 in the LDA. Since the film keeps the shear of its dopants' order, lengths in its plane differ by up to 1.4% in r²SCAN+rVV10 from those of an unsheared film on that electrode, whose permittivity could differ by tens of percent. Its own record lists a doubt.", "r²SCAN+rVV10": 13.1, "PBEsol": 14.2, "LDA": 11.8}, {"member": "La", "note": "By formal charges, its ions' shifts give a polarisation in µC/cm² of 10.9 in r²SCAN+rVV10, 10 in PBEsol and 10.6 in the LDA. Since the film keeps the shear of its dopants' order, lengths in its plane differ by up to 8.3% in r²SCAN+rVV10 from those of an unsheared film on that electrode, whose permittivity could differ by tens of percent. Its own record lists a doubt.", "r²SCAN+rVV10": 43.2, "PBEsol": 41.3, "LDA": 45.8}, {"member": "Sc", "note": "As the cell repeats, its added Sc atoms form endless sheets of sites under 4.7 Å apart. By formal charges, its ions' shifts give a polarisation in µC/cm² of 8.3 in r²SCAN+rVV10, 8.2 in PBEsol and 7.4 in the LDA. Since the film keeps the shear of its dopants' order, lengths in its plane differ by up to 2.7% in r²SCAN+rVV10 from those of an unsheared film on that electrode, whose permittivity could differ by tens of percent. Its own record lists a doubt.", "r²SCAN+rVV10": 23.0, "PBEsol": 21.9, "LDA": 23.7}, {"member": "Y", "note": "As the cell repeats, its added Y atoms form endless sheets of sites under 4.7 Å apart. By formal charges, its ions' shifts give a polarisation in µC/cm² of 10.4 in r²SCAN+rVV10, 10.1 in PBEsol and 9.5 in the LDA. Since the film keeps the shear of its dopants' order, lengths in its plane differ by up to 4.7% in r²SCAN+rVV10 from those of an unsheared film on that electrode, whose permittivity could differ by tens of percent. Its own record lists a doubt.", "r²SCAN+rVV10": 29.7, "PBEsol": 29.0, "LDA": 31.5}], "agreement": {"margin": 0.5, "all methods": {"on_each_member's_sign": {"agree": 5, "disagree": 0}, "on_each_pair's_order": {"agree": 10, "disagree": 0}}, "PBEsol against r²SCAN+rVV10": {"on_each_member's_sign": {"agree": 5, "disagree": 0}, "on_each_pair's_order": {"agree": 10, "disagree": 0}, "mean_difference": -0.78, "mean_absolute_difference_as_percent_of_the_mean_size": 4.9, "mean_absolute_difference_in_changes_between_members_as_percent_of_their_mean_size": 9.0}, "LDA against r²SCAN+rVV10": {"on_each_member's_sign": {"agree": 5, "disagree": 0}, "on_each_pair's_order": {"agree": 10, "disagree": 0}, "mean_difference": 0.96, "mean_absolute_difference_as_percent_of_the_mean_size": 5.9, "mean_absolute_difference_in_changes_between_members_as_percent_of_their_mean_size": 12.1}}}, {"quantity": "the permittivity between fields of ±1 MV/cm normal to the film", "methods_and_checks": ["DFT in VASP at 0 K, in small ordered cells, from structures that the learned potential PET-MAD proposed. Each functional has its own relaxations. Of the checks against measurements that bear on such cells, r²SCAN+rVV10 passed none and missed 1, as the members' records say. A doped cell is one arrangement in one shape of cell, either of which can decide the sign of a change."], "members": [{"member": "Al", "note": "As the cell repeats, its added Al atoms form endless sheets of sites under 4.7 Å apart. Since the film keeps the shear of its dopants' order, lengths in its plane differ by up to 1.3% in r²SCAN+rVV10 from those of an unsheared film on that electrode, whose permittivity could differ by tens of percent. Its own record lists a doubt.", "r²SCAN+rVV10": 65.2, "PBEsol": 73.6, "LDA": 64.8}, {"member": "Ga", "note": "As the cell repeats, its added Ga atoms form endless rows of sites under 4.7 Å apart. Since the film keeps the shear of its dopants' order, lengths in its plane differ by up to 1.4% in r²SCAN+rVV10 from those of an unsheared film on that electrode, whose permittivity could differ by tens of percent. Its own record lists a doubt.", "r²SCAN+rVV10": 49.2, "PBEsol": 49.9, "LDA": 52.6}, {"member": "La", "note": "Since the film keeps the shear of its dopants' order, lengths in its plane differ by up to 8.3% in r²SCAN+rVV10 from those of an unsheared film on that electrode, whose permittivity could differ by tens of percent. Its own record lists a doubt.", "r²SCAN+rVV10": 30.6, "PBEsol": 32.2, "LDA": 27.2}, {"member": "Sc", "note": "As the cell repeats, its added Sc atoms form endless sheets of sites under 4.7 Å apart. Since the film keeps the shear of its dopants' order, lengths in its plane differ by up to 2.7% in r²SCAN+rVV10 from those of an unsheared film on that electrode, whose permittivity could differ by tens of percent. Its own record lists a doubt.", "r²SCAN+rVV10": 37.4, "PBEsol": 39.4, "LDA": 36.3}, {"member": "Y", "note": "As the cell repeats, its added Y atoms form endless sheets of sites under 4.7 Å apart. Since the film keeps the shear of its dopants' order, lengths in its plane differ by up to 4.7% in r²SCAN+rVV10 from those of an unsheared film on that electrode, whose permittivity could differ by tens of percent. Its own record lists a doubt.", "r²SCAN+rVV10": 39.7, "PBEsol": 41.0, "LDA": 35.8}], "agreement": {"margin": 1.9, "all methods": {"on_each_member's_sign": {"agree": 5, "disagree": 0}, "on_each_pair's_order": {"agree": 9, "disagree": 0, "too_close_to_tell": 1}}, "PBEsol against r²SCAN+rVV10": {"on_each_member's_sign": {"agree": 5, "disagree": 0}, "on_each_pair's_order": {"agree": 9, "disagree": 0, "too_close_to_tell": 1}, "mean_difference": 2.8, "mean_absolute_difference_as_percent_of_the_mean_size": 6.3, "mean_absolute_difference_in_changes_between_members_as_percent_of_their_mean_size": 19.9}, "LDA against r²SCAN+rVV10": {"on_each_member's_sign": {"agree": 5, "disagree": 0}, "on_each_pair's_order": {"agree": 9, "disagree": 0, "too_close_to_tell": 1}, "mean_difference": -1.08, "mean_absolute_difference_as_percent_of_the_mean_size": 5.5, "mean_absolute_difference_in_changes_between_members_as_percent_of_their_mean_size": 21.7}}}, {"quantity": "the gap, in eV", "methods_and_checks": ["DFT in VASP at 0 K, in small ordered cells, from structures that the learned potential PET-MAD proposed. Each functional has its own relaxations, but for the hybrids and any G₀W₀, which are on the r²SCAN+rVV10 structures. Of the checks against measurements that bear on such cells, HSE06 passed 1 and missed none, as the members' records say. A doped cell is one arrangement in one shape of cell, either of which can decide the sign of a change."], "members": [{"member": "Al", "note": "As the cell repeats, its added Al atoms form endless sheets of sites under 4.7 Å apart. Since the film keeps the shear of its dopants' order, lengths in its plane differ by up to 1.3% in r²SCAN+rVV10 from those of an unsheared film on that electrode, whose permittivity could differ by tens of percent. Its own record lists a doubt.", "r²SCAN+rVV10": 2.63, "PBEsol": 2.25, "LDA": 2.19, "HSE06": 3.85, "dielectric-dependent hybrid": 3.95}, {"member": "Ga", "note": "As the cell repeats, its added Ga atoms form endless rows of sites under 4.7 Å apart. Since the film keeps the shear of its dopants' order, lengths in its plane differ by up to 1.4% in r²SCAN+rVV10 from those of an unsheared film on that electrode, whose permittivity could differ by tens of percent. Its own record lists a doubt.", "r²SCAN+rVV10": 2.6, "PBEsol": 2.22, "LDA": 2.16, "HSE06": 3.82, "dielectric-dependent hybrid": 3.76}, {"member": "La", "note": "Since the film keeps the shear of its dopants' order, lengths in its plane differ by up to 8.3% in r²SCAN+rVV10 from those of an unsheared film on that electrode, whose permittivity could differ by tens of percent. Its own record lists a doubt.", "r²SCAN+rVV10": 3.24, "PBEsol": 2.85, "LDA": 2.8, "HSE06": 4.48, "dielectric-dependent hybrid": 4.67}, {"member": "Sc", "note": "As the cell repeats, its added Sc atoms form endless sheets of sites under 4.7 Å apart. Since the film keeps the shear of its dopants' order, lengths in its plane differ by up to 2.7% in r²SCAN+rVV10 from those of an unsheared film on that electrode, whose permittivity could differ by tens of percent. Its own record lists a doubt.", "r²SCAN+rVV10": 2.75, "PBEsol": 2.4, "LDA": 2.34, "HSE06": 3.99, "dielectric-dependent hybrid": 3.97}, {"member": "Y", "note": "As the cell repeats, its added Y atoms form endless sheets of sites under 4.7 Å apart. Since the film keeps the shear of its dopants' order, lengths in its plane differ by up to 4.7% in r²SCAN+rVV10 from those of an unsheared film on that electrode, whose permittivity could differ by tens of percent. Its own record lists a doubt.", "r²SCAN+rVV10": 2.97, "PBEsol": 2.59, "LDA": 2.56, "HSE06": 4.19, "dielectric-dependent hybrid": 4.29}], "agreement": {"margin": 0.02, "all methods": {"on_each_member's_sign": {"agree": 5, "disagree": 0}, "on_each_pair's_order": {"agree": 9, "disagree": 0, "too_close_to_tell": 1}}, "PBEsol against r²SCAN+rVV10": {"on_each_member's_sign": {"agree": 5, "disagree": 0}, "on_each_pair's_order": {"agree": 10, "disagree": 0}, "mean_difference": -0.376, "mean_absolute_difference_as_percent_of_the_mean_size": 13.2, "mean_absolute_difference_in_changes_between_members_as_percent_of_their_mean_size": 4.9}, "LDA against r²SCAN+rVV10": {"on_each_member's_sign": {"agree": 5, "disagree": 0}, "on_each_pair's_order": {"agree": 10, "disagree": 0}, "mean_difference": -0.428, "mean_absolute_difference_as_percent_of_the_mean_size": 15.1, "mean_absolute_difference_in_changes_between_members_as_percent_of_their_mean_size": 5.6}, "HSE06 against r²SCAN+rVV10": {"on_each_member's_sign": {"agree": 5, "disagree": 0}, "on_each_pair's_order": {"agree": 10, "disagree": 0}, "mean_difference": 1.23, "mean_absolute_difference_as_percent_of_the_mean_size": 43.3, "mean_absolute_difference_in_changes_between_members_as_percent_of_their_mean_size": 3.7}, "dielectric-dependent hybrid against r²SCAN+rVV10": {"on_each_member's_sign": {"agree": 5, "disagree": 0}, "on_each_pair's_order": {"agree": 9, "disagree": 0, "too_close_to_tell": 1}, "mean_difference": 1.29, "mean_absolute_difference_as_percent_of_the_mean_size": 45.5, "mean_absolute_difference_in_changes_between_members_as_percent_of_their_mean_size": 39.5}}}]}